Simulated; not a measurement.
{"formula": "ZnHfO3", "space_group": "R-3c", "property": "large polarons", "method": {"name": "r²SCAN, by Fröhlich's model and Feynman's solution of it, from the band masses, the Born charges and the vibrations at Γ", "program": "dft", "known_error": "In our tests on six simple semiconductors and halides, the electrons' coupling lay within 20% of the value that follows from measurements in five (listed by Devreese, arXiv:cond-mat/0004497) and was half of it in CuCl (whose measured phonon we took from memory), and holes, edges of d or f bands and compounds of Pb, Bi or Po weren't tested."}, "notes": ["The values leave out spin–orbit coupling.", "The remaining notes are on the crystal's structure and ground state.", "The gap in r²SCAN is typically 20 to 30% too narrow, by our tests."], "caution": "Some of these results are doubtful; see the notes after them.", "values": {"electron_frohlich_coupling": null, "electron_polaron_binding_meV": null, "electron_polaron_mass_m_e": null, "hole_frohlich_coupling": null, "hole_polaron_binding_meV": null, "hole_polaron_mass_m_e": null, "mean_longitudinal_polar_phonon_meV": null}, "structure": {"cell": {"a": 5.321, "c": 14.444}, "sites": [["Zn", "6a", 0, 0, 0.25], ["Hf", "6b", 0, 0, 0], ["O", "18e", 0.3599, 0, 0.25]], "relaxed_in": "r²SCAN", "starting_structure": "a calculated one from the Open Quantum Materials Database"}, "ground_state": {"method": "r²SCAN", "program": "dft", "energy_above_hull_meV_per_atom": 79, "magnetic_order": "none"}, "notes_on_the_results": {"notes": ["A vibration at Γ is imaginary, at 42i cm⁻¹, so the crystal would distort. That vibration's kinetic energy is 67% Zn and 27% O. The model can't be solved with that vibration. ε∞, which doesn't depend on the vibrations, is 4.38."]}, "run_times": {"this_property": ["r²SCAN DFPT Γ-point phonons, permittivity and Born charges with their ground state (10 atoms, 108 k-points, further k-points of its own for the field's response): 31 s on 4 vCPUs (AMD EPYC).", "r²SCAN single point with band energies, 2 runs (10 atoms, 108 k-points): 6 s (bands at 1 k-point) and 11 s (bands at 56 k-points) on 4 vCPUs (AMD EPYC).", "r²SCAN single point with band energies (10 atoms, 108 k-points, bands at 197 k-points): 10 s on 16 vCPUs (AMD EPYC).", "Together these used 5.9 vCPU-minutes."]}}